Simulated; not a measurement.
{"formula": "BaSr3Ni", "space_group": "Pmn2_1", "property": "orbital make-up of the electronic states", "method": {"name": "r²SCAN+rVV10, with Löwdin's projections of the states", "program": "our DFT code", "known_error": "In our tests on 61 crystals, our DFT code and VASP agreed within 0.05 eV on a centre and 1 point on a share nine times in ten, but another choice of orbitals often changes a share by 10 to 60% of itself, and typically moves a centre by 0.1 eV, or by 0.3 for an early metal's d and 0.7 for a metal's p."}, "notes": ["Our DFT code projects the states on free atoms' orbitals, made orthogonal by Löwdin's method, and our own script averages over energy, so counts and shares are approximate."], "caution": "Some of these results are doubtful; see the notes after them.", "structure": {"cell": {"a": 8.553, "b": 7.414, "c": 7.104}, "sites": [["Ba", "2a", 0, 0.1733, 0], ["Sr", "2a", 0, 0.8175, 0.4784], ["Sr", "4b", 0.2496, 0.3419, 0.4877], ["Ni", "2a", 0, 0.4976, 0.2352]], "relaxed_in": "r²SCAN+rVV10", "starting_structure": "a calculated one from the Alexandria database"}, "values": {"filled_shells": null, "shares_at_the_fermi_level_percent": null}, "ground_state": {"method": "r²SCAN+rVV10", "program": "our DFT code", "energy_above_hull_meV_per_atom": 56, "magnetic_order": "ferromagnetic"}, "notes_on_the_results": {"notes": ["A run for this analysis departs from the ground state's: a moment differs by 0.36 μB. So one of the two isn't converged, or they are in different states. For that reason its figures, which follow, don't count as the crystal's values. Filled states per atom, of the shells that this analysis covers, with their centre, and in brackets their mean energies around the 10% and the 90% mark: Ba 5p, 6.0 electrons at −14.46 eV (−14.48 to −14.44); Ni 3d, 9.2 electrons at −1.49 eV (−1.61 to −1.30). Energies are from the Fermi level, and states are counted down to −12 eV, or −17 for Ba 5p. A shell may have gaps between its marks, and a little weight in a distant band can pull either one far out.", "A run for this analysis departs from the ground state's: a moment differs by 0.36 μB. So one of the two isn't converged, or they are in different states. For that reason its figures, which follow, don't count as the crystal's values. States at the Fermi level, per eV and per atom of each element: Ba 5d 0.912, Sr 4d 0.486 and Ni 3d 0.121. So the states there are 29% Ba 5d, 47% Sr 4d, 4% Ni 3d and 20% in other orbitals. The d shells of Ba and Sr are wide enough to take in part of their neighbours' states, so their shares can be too high. All the states, of both spins, per eV and atom: 0.624 at the Fermi level. Below it they average 0.523 over 0.3 eV and 1.254 over 1.5 eV, and above it 1.024 and 1.386. Within 1.5 eV of the Fermi level, and averaged over about 0.1 eV, that density is highest (7.60) at the lower end of that range. It is lowest (0.53) at −0.10 eV.", "The remaining notes are on the crystal's structure and ground state.", "DFT often gives a metal weak moments that the real one lacks, so this one's may not be real."]}, "run_times": {"this_property": ["Our DFT code, r²SCAN+rVV10 single point with density of states, 8 runs (10 atoms, 720-point k-mesh for the density of states, spin-polarised): from 4.9 min (100 k-points) to 26 min (448 k-points) on 16 vCPUs (Intel Xeon), summing to 1.8 h.", "Of these, the runs added for the analysis of the shells (methods run: r²SCAN+rVV10) used 14 vCPU-hours.", "Of these, the runs added for the analysis of the Fermi level (methods run: r²SCAN+rVV10) used 14 vCPU-hours.", "A calculation may also rest on runs that weren't added for it."]}}